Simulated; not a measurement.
{"formula": "Sr3BiRhO6", "space_group": "R-3c", "property": "refractive index and optical absorption", "method": {"name": "r²SCAN by independent particles, moved to HSE06's gap, without excitons, local fields, phonons or spin–orbit coupling", "program": "dft", "known_error": "In our tests on 54 crystals with direct gaps over 1.2 eV, it missed the refractive index measured below the gap by 3% on average, while Abbe numbers were about a quarter too high, and absorption near the edge was often only half the measured."}, "notes": ["If p, d or f levels of Bi form a band edge, spin–orbit coupling mixes them, which can brighten a weak or forbidden transition, though not one that parity forbids, and can shrink the spread between polarisations.", "If this gap lies between the filled and the empty d levels of Rh, excitations within that shell can absorb light far below it.", "The onsets share the error of HSE06's gap. In our tests on 13 compounds of Ru, Rh or Os without moments, to which it gave under 2.3 eV, HSE06's gap was always wider than the measured one, by 0.35 eV on average.", "Coordinates of k are in the reciprocal axes of the conventional cell.", "The remaining notes are on the crystal's structure and ground state.", "With spin–orbit coupling a gap in r²SCAN is usually too narrow, so it needn't be nearer the real one than the gap without."], "caution": "Some of these results are doubtful; see the notes after them.", "structure": {"cell": {"a": 9.733, "c": 11.765}, "sites": [["Sr", "18e", 0.3684, 0, 0.25], ["Bi", "6a", 0, 0, 0.25], ["Rh", "6b", 0, 0, 0], ["O", "36f", 0.0241, 0.1824, 0.3946]], "relaxed_in": "r²SCAN", "starting_structure": "a guess, made by putting other elements into another crystal's structure, and relaxing or resizing it with learned potentials"}, "values": {"refractive_index_at_long_wavelengths": 2.26, "electronic_permittivity": 5.13, "refractive_index_at_589_nm": 2.38, "refractive_index_at_589_nm_by_polarisation": {"across c": 2.29, "along c": 2.55}, "birefringence_at_long_wavelengths": 0.22, "birefringence_at_589_nm": 0.263, "abbe_number": 13, "onset_of_direct_absorption_at_1_per_μm_eV": 3.12, "onset_above_band_gap_eV": 0.08, "onset_of_direct_absorption_at_10_per_μm_eV": 3.32, "direct_absorption_at_589_nm_per_μm": 0, "efficiency_of_an_ideal_solar_cell_0.5_μm_thick_by_direct_absorption_percent": 3.2}, "ground_state": {"method": "r²SCAN", "program": "dft", "energy_above_hull_meV_per_atom": 0, "magnetic_order": "none"}, "notes_on_the_results": {"notes": ["Every transition is moved up by 1.00 eV, which makes the least direct gap 3.12 eV, as in HSE06. The band gap in HSE06 is 3.04 eV, and without phonons nothing is absorbed between the two.", "The transition across r²SCAN's least direct gap, at a point near k = (0, 0.18, 0.94), is weak: its Kane energy 2|p|²/m is 0.16 eV, as a mean over polarisations (0.25 across c and 0.00 along c). The first transition at that point whose mean Kane energy is 1 eV or more lies 2.31 eV higher.", "Some polarisation reaches 1 per μm at 3.12 eV, and at 3.21 eV all of them do, a spread of 0.09 eV. By axis, it is first reached at 3.12 eV across c and 3.21 eV along c.", "Up to 10 eV, the mean ε₂, smoothed, has peaks of 3.6 at 3.8 eV, 6.4 at 5.5 eV, 7.5 at 6.5 eV and 4.7 at 8.5 eV.", "Sunlight (AM1.5G) offers 1.6 mA/cm² above the band gap of 3.04 eV, of which a film 500 nm thick on a mirror, with no reflection at its front, absorbs 1.3 by direct transitions. With only the radiative loss of a perfect absorber with that gap, a film's efficiency would be 3.2%.", "Spin–orbit coupling, which is left out, narrows the least direct gap by 0.49 eV, and may move the onsets by as much. The Abbe number would be lower, with the edge so near to blue light. A solar cell's efficiency could be far from this one.", "The remaining notes are on the crystal's structure and ground state.", "Without spin–orbit coupling, a wide gap in r²SCAN of an oxide of Bi is typically within about 10% of the measured edge of absorption."]}, "run_times": {"this_property": ["HSE06 single point with band energies (22 atoms, 32 k-points, bands at 4 k-points): 47 s on 16 vCPUs (AMD EPYC).", "r²SCAN single point with independent-particle optics, 2 runs (22 atoms, 54 k-points): 24 s (1 k-point for the optics, 72 empty bands) and 14 min (108 empty bands) on 4 vCPUs (AMD EPYC).", "Together these used 72 vCPU-minutes."]}}